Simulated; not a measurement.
{"formula": "C12H2AgCl2N4", "space_group": "P2/c", "property": "plasma frequency and Fermi velocity", "method": {"name": "r²SCAN+rVV10", "program": "The DFT code and BoltzTraP2 26.3.1", "known_error": "In our tests on 28 metals, its plasma frequencies missed the measured ones by 13% in the median and were mostly too high, most of all in the magnets Fe and FeSn, at 1.7 and 2.6 times the measured."}, "notes": ["BoltzTraP2 interpolated the bands from 800 irreducible k-points. The sums over the Fermi surface are at 300 K, without spin–orbit coupling. The plasma frequency is Drude's, unscreened. All electrons are taken to have one mean free path λ, which isn't calculated. Correlations that make electrons heavier are left out."], "caution": "Some of these results are doubtful; see the notes after them.", "values": {"plasma_frequency_eV": 0.83, "rms_fermi_velocity_1e5_m_per_s": 1.91, "resistivity_times_mean_free_path_1e-16_ohm_m2": 138, "lowest_plasma_frequency_eV": 0.29, "highest_plasma_frequency_eV": 1.35, "resistivity_times_mean_free_path_along_best_axis_1e-16_ohm_m2": 51.7, "resistivity_times_mean_free_path_along_worst_axis_1e-16_ohm_m2": null}, "structure": {"cell": {"a": 6.724, "b": 3.473, "c": 22.503, "beta": 90.69}, "sites": [["Ag", "2e", 0, 0.1103, 0.25], ["C", "4g", 0.2968, 0.3122, 0.651], ["C", "4g", 0.332, 0.3614, 0.5272], ["C", "4g", 0.3376, 0.3768, 0.4665], ["C", "4g", 0.3821, 0.4492, 0.3299], ["C", "4g", 0.4747, 0.4517, 0.6268], ["C", "4g", 0.4932, 0.4815, 0.564], ["N", "4g", 0.1491, 0.2035, 0.6714], ["N", "4g", 0.2752, 0.3792, 0.2905], ["H", "4g", 0.1986, 0.2526, 0.5478], ["Cl", "4g", 0.1313, 0.2191, 0.4273]], "relaxed_in": "r²SCAN+rVV10", "starting_structure": "a measured one from the Crystallography Open Database"}, "ground_state": {"method": "r²SCAN+rVV10", "program": "dft", "energy_above_hull_meV_per_atom": 454, "magnetic_order": "none"}, "notes_on_the_results": {"notes": ["The plasma frequency is 1.35 eV along b, 0.38 at 5° from [10−1] and 0.29 at 22° from the normal to the bc plane, with a root mean square of 0.83. On their own k-mesh, these sums have 0.090 states per eV and atom at the Fermi level.", "The resistivity times λ is 51.7 × 10⁻¹⁶ Ω m² along b, 655 at 6° from [10−1] and 1100 at 23° from the normal to the bc plane, with a harmonic mean of 138. A product of over 999 isn't given as a value, since it is only rough, and the k-mesh's noise can make it far too low.", "Its free electrons move almost only along one direction. Such a metal often opens a gap by a Peierls distortion, which needs a larger cell or less symmetry than the relaxation allows.", "The remaining notes are on the crystal's structure and ground state.", "The ground state's Fermi level lies about 0.4 eV above a gap of about 0.3 eV, with 2 electrons between them for every 42 atoms, and about 0.4 eV below a gap of about 1.9 eV, with 2 holes between them for every 42 atoms. A functional without exact exchange, or a high symmetry, can spread out a carrier that the real crystal traps."]}, "run_times": {"this_property": ["r²SCAN+rVV10 single point with band energies, 7 runs (42 atoms, 90 k-points): from 24 s (bands at 48 k-points) to 2.5 min (bands at 800 k-points) on 16 vCPUs (AMD EPYC), summing to 8.3 min.", "BoltzTraP2, band interpolation and Boltzmann transport, 4 runs (42 atoms, 2 bands): from 1 s (113 irreducible k-points) to 4 s (800 irreducible k-points) on 4 vCPUs (AMD EPYC), summing to 9 s.", "Together these used 2.2 vCPU-hours."]}}